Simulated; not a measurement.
{"formula": "AgHg3Cl8", "space_group": "P-1", "property": "magnetic ground state among collinear orders", "method": {"name": "r²SCAN+rVV10", "program": "dft", "known_error": "On insulators without a U in our tests, it told rightly whether a magnet has a net moment or is an antiferromagnet in 124 of 135, missed measured ordered moments by 0.4 μB on average, and gave an order to 9 of 22 that really have none. Its competing phases and elements may have used any of our builds. Put on one zero, their energies agreed within 0.13 meV per atom in nine of ten, but about one magnetic run in fifty ended in another state."}, "notes": ["The moments are spins alone, and a site's is that within a sphere whose radius is about 0.4 of its atom's shortest bond.", "A label such as Cl1 counts that element's sites, in the structure's order.", "The values with spin–orbit coupling rest on a further run, with no atom moved and the spins started along c. All the others leave it out.", "Without a U, the gap in r²SCAN+rVV10 of a compound with moments on an open d shell can be several times too narrow."], "caution": "Some of these results are doubtful; see the notes after them.", "structure": {"cell": {"a": 7.09, "b": 7.588, "c": 7.389, "alpha": 119.84, "beta": 109.33, "gamma": 95.06}, "sites": [["Ag", "1a", 0, 0, 0], ["Hg", "1c", 0, 0.5, 0], ["Hg", "1f", 0.5, 0, 0.5], ["Hg", "1h", 0.5, 0.5, 0.5], ["Cl", "2i", 0.2434, 0.785, -0.0073], ["Cl", "2i", 0.2337, 0.2498, -0.0152], ["Cl", "2i", 0.2297, 0.7737, 0.4856], ["Cl", "2i", 0.2542, 0.2894, 0.5213]], "relaxed_in": "r²SCAN+rVV10", "starting_structure": "a calculated one from the Alexandria database"}, "values": {"magnetic_order": "antiferromagnetic", "kind_of_order_is_decided_in_this_method": true, "net_moment_μB_per_formula_unit": 0.0, "site_moments_μB": {"Ag": [0.37, -0.37], "Cl1": [0.12, -0.12], "Cl2": [0.12, -0.12]}, "with_spin_orbit": {"sizes_of_spin_moments_μB": {"Ag": 0.37}}, "without_it_on_the_same_k_points": {"sizes_of_spin_moments_μB": {"Ag": 0.37}}, "list_of_orders": [{"order": "the ground state's order (spins opposed in all of the Ag–Ag pairs at 7.12 Å, none at 7.37 Å and all at 7.51 Å)", "energy_meV_per_magnetic_atom": -13.7}, {"order": "spins opposed in all of the Ag–Ag pairs at 7.12 Å, all at 7.37 Å and none at 7.51 Å", "energy_meV_per_magnetic_atom": -13.6}, {"order": "spins opposed in all of the Ag–Ag pairs at 7.12 Å, none at 7.37 Å and none at 7.51 Å", "energy_meV_per_magnetic_atom": -7.6}, {"order": "spins opposed in all of the Ag–Ag pairs at 7.12 Å, all at 7.37 Å and all at 7.51 Å", "energy_meV_per_magnetic_atom": -7.3}, {"order": "parallel spins", "energy_meV_per_magnetic_atom": 0}]}, "ground_state": {"method": "r²SCAN+rVV10", "program": "dft", "energy_above_hull_meV_per_atom": 18}, "notes_on_the_results": {"notes": ["By their coarse meshes of k-points, the list's energies can be several meV off.", "Spins are opposed in all of the Ag–Ag pairs at 7.09 Å and in none at 7.39 Å. The spins form alternating (1 −1 0) layers, 5.4 Å apart. With its spins parallel, the net moment is 1.00 μB per formula unit, which counts the spin outside the spheres too.", "This is the lowest state found from 13 collinear starts. The list's distances and energies, per Ag, are from rougher runs with fewer k-points, on the structure relaxed from parallel spins. With the two compared states relaxed and with the full k-points, this state lies 14.5 meV per Ag below parallel spins. The list leaves out further states, from −6.3 up."]}}